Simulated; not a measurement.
{"formula": "Ni4Pd2Pt3", "space_group": "C2/m", "property": "orbital make-up of the electronic states", "method": {"name": "r²SCAN, with Löwdin's projections of the states", "program": "our DFT code", "known_error": "In our tests on 61 crystals, our DFT code and VASP agreed within 0.05 eV on a centre and 1 point on a share nine times in ten, but another choice of orbitals often changes a share by 10 to 60% of itself, and typically moves a centre by 0.1 eV, or by 0.3 for an early metal's d and 0.7 for a metal's p."}, "notes": ["Our DFT code projects the states on free atoms' orbitals, made orthogonal by Löwdin's method, and our own script averages over energy, so counts and shares are approximate.", "A shell's centre is the mean energy of the middle 80% of its filled states, over all its element's atoms, and its marks are the means around their 10% and 90% points. Its count includes its share of the bonds, so a formally empty shell has one too.", "Energies are from the Fermi level, and states are counted down to −12 eV. A shell may have gaps between its marks, so its centre is a mean and needn't be a level. Weight in a distant band can pull a mark far out, and the centre too.", "Densities of states are of both spins, and are converged to about 5%, except beside narrow peaks and in dips. Those at the Fermi level are averaged over about 0.1 eV, so beside a steep edge they take in its tail.", "The rest of the states lies in shells that aren't named, such as most elements' outer s, or in no orbital, as between the atoms. Most metals' empty p shells aren't projected on, so their neighbours' counts and shares take in part of that weight.", "These states are calculated without spin–orbit coupling, which would split Pt 5d.", "The remaining notes are on the crystal's structure and ground state.", "r²SCAN can give a metal moments that are too large, or that the real one lacks, and can choose the wrong order."], "values": {"filled_shells": {"Ni 3d": {"electrons_per_atom": 8.7, "centre_eV": -2.11, "lower_mark_eV": -4.2, "upper_mark_eV": -0.6}, "Pd 4d": {"electrons_per_atom": 9.3, "centre_eV": -3.17, "lower_mark_eV": -5.4, "upper_mark_eV": -0.9}, "Pt 5d": {"electrons_per_atom": 9.0, "centre_eV": -3.65, "lower_mark_eV": -6.0, "upper_mark_eV": -0.9}}, "states_at_the_fermi_level_per_eV_per_atom": 1.12, "mean_states_per_eV_per_atom_in_ranges_from_the_fermi_level": {"−1.5 to 0 eV": 1.6, "−0.3 to 0 eV": 1.07, "0 to 0.3 eV": 1.08, "0 to 1.5 eV": 0.61}, "shares_at_the_fermi_level_percent": {"Ni 3d": 57, "Pt 5d": 22, "Pd 4d": 13, "the rest": 8}, "states_at_the_fermi_level_per_eV_per_atom_of_its_element": {"Ni 3d": 1.44, "Pd 4d": 0.65, "Pt 5d": 0.72}}, "structure": {"cell": {"a": 11.199, "b": 3.747, "c": 6.027, "beta": 107.87}, "sites": [["Ni", "4i", 0.1105, 0, 0.6742], ["Ni", "4i", 0.3298, 0, 0.9948], ["Pd", "4i", 0.2294, 0, 0.3234], ["Pt", "2a", 0, 0, 0], ["Pt", "4i", 0.4497, 0, 0.6699]], "relaxed_in": "r²SCAN", "starting_structure": "a calculated one from the Alexandria database"}, "ground_state": {"method": "r²SCAN", "program": "our DFT code", "energy_above_hull_meV_per_atom": 59, "magnetic_order": "ferromagnetic"}, "notes_on_the_results": {"notes": ["Within 1.5 eV of the Fermi level the density of states, per eV and atom and averaged over about 0.1 eV, is highest (2.22) at −1.25 eV. Within 1.5 eV of the Fermi level it is lowest (0.27) at +1.15 eV."]}, "run_times": {"this_property": ["Our DFT code, r²SCAN single point with density of states (9 atoms, 600 k-points, 4,332-point k-mesh for the density of states, spin-polarised): 3.0 min on 16 vCPUs (AMD EPYC)."]}}